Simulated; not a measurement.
{"formula": "Li2MoO3(TeO3)", "space_group": "P2_1/c", "property": "relaxed structure and ground state", "method": {"name": "HSEsol", "program": "dft", "in_general": "The crystal is relaxed with density functional theory in a plane-wave PAW code, using HSEsol, a hybrid of PBEsol with a quarter of exact exchange at short range, with spin. DFT starts from a learned potential's guess (PET-MAD or PET-OMat) where that lies near the starting structure, and from the starting structure too where the guess goes far. A few collinear magnetic orders are tried wherever a moment survives, and the relaxation keeps the starting symmetry unless such an order lowers it. All this is at 0 K, for perfectly ordered crystals, without zero-point energy, spin–orbit coupling, a Hubbard U or long-range dispersion forces. Here r²SCAN relaxes each crystal first and searches its magnetic orders. HSEsol then relaxes it again on a coarser k-mesh, and its energy is corrected to the usual mesh by the change that r²SCAN shows between the two. In HSE06, where we tested it, that leaves an error of about 2 meV per atom in an insulator, and up to 20 in a metal. Where both functionals give a crystal no moments and a gap of over 0.15 eV, and r²SCAN shows that the coarser mesh displaces its structure, that is corrected in the same way.", "caveats": ["HSEsol keeps HSE06's screening length, which HSE06's authors chose partly by its agreement with 13 solids' measured band gaps, and this crystal may have been among them."]}, "values": {"volume_Å3_per_atom": 11.81, "density_g_per_cm3": 4.69, "formation_energy_eV_per_atom": -1.84, "band_gap_eV": 4.22, "least_direct_gap_eV": 4.33, "magnetic_order": "none"}, "structure": {"cell": {"a": 5.316, "b": 12.954, "c": 8.353, "beta": 124.78}, "sites": [["Li", "4e", 0.0347, 0.067, 0.2346], ["Li", "4e", 0.2634, 0.1465, 0.02], ["Mo", "4e", 0.4733, 0.0915, 0.7547], ["Te", "4e", 0.1833, 0.7073, 0.9338], ["O", "4e", 0.1572, 0.0578, 0.7607], ["O", "4e", 0.193, 0.6925, 0.708], ["O", "4e", 0.2223, 0.2494, 0.6927], ["O", "4e", 0.3059, 0.0193, 0.162], ["O", "4e", 0.3162, 0.0937, 0.5083], ["O", "4e", 0.331, 0.6553, 0.4648]], "relaxed_in": "HSEsol", "starting_structure": "a measured one from the Crystallography Open Database", "before_relaxation": {"space_group": "P2_1/c", "cell": {"a": 5.383, "b": 13.003, "c": 8.454, "beta": 124.62}, "sites": [["Li", "4e", 0.0323, 0.07, 0.2329], ["Li", "4e", 0.2581, 0.1476, 0.0164], ["Mo", "4e", 0.4702, 0.0897, 0.7528], ["Te", "4e", 0.1861, 0.7078, 0.9346], ["O", "4e", 0.1642, 0.0534, 0.7641], ["O", "4e", 0.1935, 0.6919, 0.7115], ["O", "4e", 0.2164, 0.2489, 0.6916], ["O", "4e", 0.3038, 0.0197, 0.1633], ["O", "4e", 0.3102, 0.0909, 0.5079], ["O", "4e", 0.3346, 0.6559, 0.4671]]}}, "measured": ["Measured at 293 K: a = 5.383 Å, b = 13.003 Å, c = 8.454 Å and β = 124.62° (Nguyen and Halasyamani, Inorganic Chemistry, 2012; COD 4330275). The relaxed volume is 3.0% smaller. In the measured cell, the relaxed fractional coordinates put every atom within 0.07 Å of its measured place."], "notes_on_the_results": {"notes": ["Relaxed Li₂MoO₃(TeO₃): space group P2_1/c, 40 atoms in the primitive cell, 11.81 Å³ per atom, 4.69 g/cm³", "Neighbours: Li1 has 5 O (4 at 1.92 to 2.04 and 1 at 2.68 Å) [1 more O at 2.94 Å]. Li2 has 5 O at 1.97 to 2.22 Å. Mo has 6 O (3 at 1.72 to 1.76 and 3 at 2.08 to 2.33 Å) [MoO₆ octahedron, uneven bonds, angles 76 to 104°]. Te has 3 O (1 at 1.86, 1 at 1.90 and 1 at 1.93 Å) [TeO₃ trigonal pyramid]. O1 has 1 Mo at 1.76 Å and 2 Li at 1.92 and 2.22 Å. O2 has 1 Te at 1.93 Å, 1 Mo at 2.08 Å and 1 Li at 2.14 Å. O3 has 1 Te at 1.86 Å, 2 Li at 2.08 and 2.68 Å and 1 Mo at 2.33 Å. O4 has 1 Mo at 1.73 Å and 2 Li at 1.96 and 1.97 Å. O5 has 1 Mo at 1.72 Å and 1 Li at 1.92 Å. O6 has 1 Te at 1.90 Å, 2 Li at 2.04 and 2.09 Å and 1 Mo at 2.12 Å. The shortest Li–Li distance is 2.87 Å and Li–Mo 3.08 Å.", "Formation energy: −1.840 eV per atom, from bcc Li (space group Im-3m), bcc Mo (space group Im-3m), trigonal Te (space group P3_121) and O₂ molecules.", "Magnetism: no moments.", "r²SCAN had relaxed the crystal to 12.22 Å³ per atom.", "Band gap (HSEsol): 4.22 eV, indirect, from Γ to the zone-boundary point k = (0, 0.5, 0.5). The least direct gap is 4.33 eV, at Γ. On this structure r²SCAN's gap is 3.37 eV, and its least direct gap is 3.47 eV. Here k is in the reciprocal axes of the conventional cell."]}, "run_times": {"this_calculation": ["The learned potential PET-MAD, first guess at the structure, which DFT may not use (40 atoms): 56 s on 4 vCPUs (AMD EPYC).", "r²SCAN single point, 3 runs (40 atoms): from 29 s (20 k-points, spin-polarised) to 37 s (80 k-points) on 16 vCPUs (Intel Xeon), summing to 97 s.", "r²SCAN single point (40 atoms, 6 k-points): 14 s on 4 vCPUs (Intel Xeon).", "r²SCAN relaxation (40 atoms, 20 k-points, 8 steps): 40 s on 16 vCPUs (Intel Xeon).", "HSEsol relaxation (40 atoms, 6 k-points, 8 steps): 11 min on 16 vCPUs (Intel Xeon).", "r²SCAN single point with band energies, 2 runs (40 atoms, 20 k-points): 17 s (bands at 80 k-points) and 23 s (bands at 28 k-points) on 16 vCPUs.", "HSEsol single point with band energies (40 atoms, 12 k-points, bands at 1 k-point): 2.4 min on 16 vCPUs (AMD EPYC).", "Together these used 4.5 vCPU-hours."]}}